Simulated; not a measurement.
{"formula": "Ba2GeTe3", "space_group": "C2/c", "property": "band gap under pressure", "method": {"name": "r²SCAN+rVV10, from cells of slightly less and more volume with the shape and atoms relaxed, at 0 K", "program": "dft", "known_error": "In our tests of r²SCAN on nine mostly stiff crystals without moments, the gap's dE/d ln V was on average 1.0 eV from the measured one and its dE/dP 7 meV per GPa, though a soft crystal's error per GPa can be many times that."}, "notes": ["The slopes leave out spin–orbit coupling, which can change them.", "The remaining notes are on the crystal's structure and ground state.", "The gap in r²SCAN+rVV10 is typically 20 to 30% too narrow, by our tests."], "caution": "Some of these results are doubtful; see the notes after them.", "structure": {"cell": {"a": 15, "b": 6.908, "c": 9.44, "beta": 108.35}, "sites": [["Ba", "8f", 0.1721, 0.0013, 0.0859], ["Ge", "4e", 0, 0.4563, 0.25], ["Te", "4e", 0, 0.0591, 0.25], ["Te", "8f", 0.1467, 0.4991, 0.5735]], "relaxed_in": "r²SCAN+rVV10", "starting_structure": "a calculated one from the Alexandria database"}, "values": {"gap_slope_with_pressure_meV_per_GPa": -43.6, "gap_slope_with_log_volume_eV": 1.4, "least_direct_gap_slope_with_log_volume_eV": 1.32, "hydrostatic_bulk_modulus_GPa": 32.1}, "ground_state": {"method": "r²SCAN+rVV10", "program": "dft", "energy_above_hull_meV_per_atom": 134, "band_gap_eV": 1.91, "band_gap_with_spin_orbit_eV": 1.82, "magnetic_order": "none"}, "notes_on_the_results": {"notes": ["With 2% less and more volume (steps of 0.02 in ln V), and the shape and atoms relaxed, the pressure changes by +0.67 and −0.61 GPa, which is a bulk modulus of 32.1 GPa. Each 1% of volume changes a by 0.26%, b by 0.39% and c by 0.36%, and the angles too.", "The r²SCAN+rVV10 gap changes by −32 meV when squeezed and by +24 meV when stretched, so dE/d ln V is 1.40 eV and dE/dP is −43.6 meV per GPa.", "The least direct gap changes by −30 meV when squeezed and by +23 meV when stretched, so its dE/d ln V is 1.32 eV and its dE/dP is −41.3 meV per GPa.", "A small strain leads to a lower energy, so the structure may be unstable, and these results are for it with its symmetry kept."]}, "run_times": {"this_property": ["r²SCAN+rVV10 relaxation in a fixed cell, 7 runs (12 atoms, 96 k-points): from 11 s (2 steps) to 42 s (5 steps) on 16 vCPUs, summing to 3.4 min.", "r²SCAN+rVV10 single point with band energies, 3 runs (12 atoms, 30 k-points, bands at 28 k-points): 11 to 19 s each on 16 vCPUs (Intel Xeon), summing to 42 s.", "Together these used 65 vCPU-minutes."]}}